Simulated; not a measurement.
{"property": "migration barrier of a dopant or an impurity", "host": "BeO", "host_structure": "wurtzite", "guest": "Cr", "defect": "interstitial Cr", "charge": 0, "unpaired_electrons": 4, "choice_of_charge": "A rough first look in r²SCAN tried the charges +3, +2, +1 and 0. This one was taken as the lowest of those over part of the gap. It needn't be the stable one at a given Fermi level.", "definition": "The highest point of the lowest path that was found on which the guest can travel without end in at least one direction, counted from the defect's lowest form (a form is a relaxed local minimum), at a fixed charge and spin. As for diffusion in equilibrium, the path needn't pass through that form, though a guest that starts there has to get out of it first. The guest may take a host atom's site while that atom stays beside it (within 3.3 Å for the lowest form, unless the path has a lower one, and about 4.6 Å on the way, or 0.3 Å more in the larger cell). It leaves out the energy to form the defect, and any trapping at others.", "method": "Plane-wave PAW DFT in our DFT code, on the host's r²SCAN lattice, with the supercell fixed and all atoms free. Forms were relaxed from many starts and joined by climbing-image elastic bands, in r²SCAN at 420 eV, in 144 sites with one mean-value k-point. The search then went on from its low forms and hops in 432 sites with the Γ point. In all it took 158 relaxations and 114 bands in r²SCAN. r²SCAN's barrier is from single points on the deciding structures, at 520 eV with one mean-value k-point. HSE06's adds to each of those the change from r²SCAN to HSE06 in the 144-site cell, where both relaxed the forms and the bands. HSE06 had no search of its own. The number of unpaired electrons was held, and a path on which it changes could be lower. There is no zero-point, thermal, spin–orbit or added dispersion term.", "known_errors": "Against measured barriers of interstitials, r²SCAN missed 13 in covalent semiconductors, mostly silicon, by 0.11 eV on average (at worst 0.75 too low); 5 of H, Li and He in TiO₂, SnO₂ and In₂O₃ by 0.42 eV on average (at worst 1.15 too low); and 10 loosely measured ones, most in nitrides, by 0.43 eV on average (at worst 1.15 too low). HSE06 did about as well. None was of a halogen or in HfO₂, ZrO₂ or Al₂O₃, and a measured barrier can include trapping or be along a harder direction. The search can miss a lower form or path. A second one, with other random starts and twice the effort, moved 3 of 97 barriers by over 0.1 eV. VASP, on the same structures, came within 0.02 eV of 18 r²SCAN barriers of closed-shell defects in hosts with a gap, on average, and 0.11 at worst.", "migration_barrier_eV": {"r2SCAN": 1.62, "HSE06": 1.78}, "r2SCAN_barrier_is_for_travel": "in all three dimensions", "directions": {"about": "These are r²SCAN's as relaxed, and those by extent count from form A. Directions and planes are in the conventional cell, and stand for their equivalents, which together may span more dimensions than one path does. All but the lowest had a lighter search, and so are upper bounds.", "r2SCAN_barriers_by_extent_of_travel_eV": {"in all three dimensions": 1.62}, "if_it_never_rests_on_a_host_site": {"r2SCAN_barrier_eV": 0.57, "from_a_form_whose_r2SCAN_energy_is_eV": 1.05, "which_is": "Cr 0.8 Å from a site of Be, with a displaced Be atom 1.9 Å from it. Nearest to the guest are 3 O at 1.86 to 2.11 Å, 1 Be at 1.91 Å and 1 Be at 2.28 Å."}}, "path": {"about": "Structures and energies here are r²SCAN's as relaxed, before the final single points, and energies count from form A. A letter stands for all of a form's copies by symmetry, and a hop may be taken either way. Up to five of the lowest forms are listed, with those on the path. Other atoms than those named may lie well off their sites.", "forms": {"A": {"r2SCAN_energy_eV": 0.0, "is": "Cr on a site of Be, with a displaced Be atom 2.1 Å from it. Nearest to the guest are 4 O at 1.94 to 2.19 Å and 1 Be at 2.06 Å."}, "B": {"r2SCAN_energy_eV": 0.27, "is": "Cr on a site of Be, with a displaced Be atom 2.2 Å from it. Nearest to the guest are 4 O at 1.93 to 2.09 Å, 1 Be at 2.18 Å and 1 Be at 2.40 Å."}, "C": {"r2SCAN_energy_eV": 0.32, "is": "Cr 0.4 Å from a site of Be, with a displaced Be atom 2.1 Å from it. Nearest to the guest are 4 O at 1.92 to 2.06 Å and 2 Be at 2.14 to 2.26 Å."}, "D": {"r2SCAN_energy_eV": 0.44, "is": "Cr on a site of Be, with a displaced Be atom 3.3 Å from it. Nearest to the guest are 4 O at 1.94 to 2.18 Å, 1 Be at 2.10 Å and 1 Be at 2.38 Å."}, "E": {"r2SCAN_energy_eV": 0.57, "is": "Cr 0.4 Å from a site of Be, with a displaced Be atom 2.1 Å from it. Nearest to the guest are 4 O at 1.92 to 2.07 Å, 1 Be at 2.14 Å and 1 Be at 2.37 Å."}, "F": {"r2SCAN_energy_eV": 1.05, "is": "Cr 0.8 Å from a site of Be, with a displaced Be atom 1.9 Å from it. Nearest to the guest are 3 O at 1.86 to 2.11 Å, 1 Be at 1.91 Å and 1 Be at 2.28 Å."}, "G": {"r2SCAN_energy_eV": 1.23, "is": "Cr between the sites. Nearest to the guest are 2 O at 1.84 to 1.85 Å, 1 Be at 1.95 Å, 2 O at 2.17 to 2.24 Å and 4 Be at 2.20 to 2.26 Å."}}, "hops": [{"hop": 1, "between": ["G", "A"], "largest_moves": "Be by 1.6 Å and Cr by 1.2 Å", "r2SCAN_energies_along_it_eV": [1.23, 1.28, 1.03, 0.73, 0.0]}, {"hop": 2, "between": ["F", "G"], "largest_moves": "Cr by 1.3 Å and Be by 1.2 Å", "r2SCAN_energies_along_it_eV": [1.05, 1.24, 1.37, 1.62, 1.42, 1.43, 1.29, 1.23], "is_the_highest": true, "its_moments_or_occupations_change_on_the_way": true}, {"hop": 3, "between": ["F", "F"], "largest_moves": "Cr by 0.8 Å, O by 0.7 Å, O by 0.7 Å and O by 0.7 Å", "r2SCAN_energies_along_it_eV": [1.05, 1.22, 1.37, 1.46, 1.29, 1.05]}], "a_sequence_of_hops_that_repeats": [1, 2, 3, 2, 1], "at_the_highest_saddle": "Nearest to the guest are 2 O at 1.81 to 1.91 Å, 2 Be at 1.94 to 1.96 Å and 2 O at 2.25 Å."}, "r2SCAN_as_relaxed_by_sites_in_the_supercell_eV": {"144": 1.63, "432": 1.62, "144, for the larger cell's form and saddle": 1.64}, "structures": {"about": "The cells are the host's r²SCAN ones. The atoms are those within 4.5 Å of the guest, in Å from it, as r²SCAN relaxed them. The saddle needn't lie beside the lowest form.", "space_group": "P6_3mc (186)", "conventional_cell_ang": [[2.69, 0.0, 0.0], [-1.345, 2.33, 0.0], [0.0, 0.0, 4.37]], "supercell_ang": [[0.0, 13.979, 0.0], [-12.106, 6.99, 0.0], [0.0, 0.0, 17.479]], "lowest_form": ["Cr 0.00 0.00 0.00", "O -1.72 -0.70 -0.54", "O 1.72 -0.70 -0.54", "O 0.00 1.97 -0.43", "Be 0.00 -1.41 1.50", "O 0.00 0.07 2.19", "Be -1.26 -2.12 0.01", "Be 1.27 -2.12 0.01", "O 0.00 0.17 -2.55", "Be -1.42 -0.62 -2.10", "Be 1.43 -0.62 -2.09", "Be 0.00 1.77 -2.02", "Be -2.79 0.16 0.18", "Be 2.79 0.16 0.18", "Be -1.35 2.52 0.19", "Be 1.35 2.52 0.19", "Be 0.00 1.71 2.44", "Be -1.47 -0.56 2.60", "Be 1.48 -0.56 2.60", "O 0.00 -3.09 -0.47", "O -2.71 1.72 -0.34", "O 2.71 1.72 -0.34", "O 1.29 -2.17 2.02", "O -1.29 -2.17 2.03", "O -2.71 0.15 1.88", "O 2.71 0.15 1.88", "O -1.34 2.46 1.87", "O 1.34 2.46 1.87", "O -1.35 -2.20 -2.57", "O 1.35 -2.20 -2.57", "Be 0.00 -3.00 -2.08", "Be -2.70 1.72 -2.00", "O -2.74 0.19 -2.59", "O 2.75 0.19 -2.59", "Be 2.71 1.72 -2.00", "O -1.37 2.51 -2.55", "O 1.37 2.51 -2.55", "Be -2.70 1.72 2.40", "Be 2.70 1.72 2.40", "O -2.68 -2.98 -0.32", "O 2.69 -2.98 -0.32", "Be 0.00 -3.12 2.58", "Be 0.00 0.17 -4.19", "O -4.13 -0.61 -0.32", "O 4.14 -0.61 -0.32", "O -1.37 4.08 -0.32", "O 1.38 4.08 -0.32", "O -1.39 -0.62 4.18", "O 1.39 -0.63 4.17", "O 0.00 1.72 4.10", "Be -2.69 -2.96 -1.98", "Be 2.69 -2.96 -1.98"], "highest_saddle": ["Cr 0.00 0.00 0.00", "O 1.31 0.75 1.01", "O -0.95 -0.55 -1.56", "Be 1.33 0.77 -1.19", "Be -0.98 -0.56 1.60", "O -0.65 -1.99 0.83", "O -2.05 0.43 0.83", "Be -2.06 0.43 -0.94", "Be -0.66 -2.00 -0.94", "Be 0.91 2.15 1.40", "Be 2.32 -0.28 1.40", "O 0.93 2.22 -1.50", "O 2.39 -0.30 -1.50", "Be -0.50 2.76 -0.86", "Be 2.14 -1.82 -0.86", "O -0.52 2.78 0.80", "O 2.15 -1.84 0.80", "Be -1.89 2.00 1.34", "Be 0.79 -2.64 1.34", "O -1.89 1.99 -1.41", "O 0.78 -2.64 -1.41", "Be -0.61 -0.35 -3.08", "O -0.60 -0.35 3.09", "Be 0.82 0.47 3.49", "Be -1.97 -2.74 1.34", "Be -3.36 -0.33 1.34", "O 0.81 0.46 -3.54", "O -1.98 -2.76 -1.41", "O -3.38 -0.34 -1.41", "O 0.81 2.07 3.05", "O 2.20 -0.34 3.05", "O 2.24 2.94 0.79", "O 3.66 0.47 0.79", "Be 2.24 2.93 -0.85", "Be 3.66 0.47 -0.85", "Be 0.82 2.08 -3.12", "Be 2.22 -0.33 -3.12", "O -3.28 -1.89 0.80", "Be -3.29 -1.90 -0.87", "O -1.89 2.01 3.00", "O 0.80 -2.64 3.00", "Be -1.93 0.48 3.58", "Be -0.55 -1.91 3.58", "Be -1.89 2.01 -3.06", "Be 0.80 -2.65 -3.06", "O -1.93 0.47 -3.62", "O -0.55 -1.91 -3.62", "Be 3.52 2.03 1.32", "O 3.53 2.04 -1.40", "O -3.23 2.79 0.80", "O 0.80 -4.19 0.80", "Be -3.23 2.79 -0.86", "Be 0.80 -4.19 -0.86", "O -3.26 -0.33 3.00", "O -1.92 -2.66 3.00", "Be -3.27 -0.32 -3.06", "Be -1.91 -2.67 -3.06"]}, "warnings_in_any_run_including_those_set_aside": {"cutoff_below_recommended": "The cutoff of 420 eV is below the recommended 500 eV.", "changed_orbitals": "An atom's p, d or f electrons moved to other orbitals or atoms between two SCF runs.", "changed_spin": "The magnetic moment of an atom or the cell changed by 0.2 Bohr magnetons between two SCF runs.", "neb_electronic_states": "The barrier may be based on energies from two different electronic states.", "band_order_not_read": "Two electronic states cross at the path's highest point.", "neb_end_point": "The last end point is at least 0.165 eV higher than another geometry on the same side of the energy maximum, so the barrier from this end point is underestimated."}, "run_times": ["a first look at one charge, with several r²SCAN relaxations side by side, in our DFT code (145 atoms): 594 s on 16 vCPUs (AMD EPYC).", "a stretch of the search, which is many r²SCAN relaxations and elastic bands, in our DFT code, 11 runs (145 to 433 atoms): 232 to 13,501 s each on 16 vCPUs (AMD EPYC).", "r²SCAN single point, in our DFT code, 4 runs (145 atoms): 12 to 35 s each on 16 vCPUs (AMD EPYC).", "r²SCAN single point, at the higher cutoff and on the finer mesh, in our DFT code, 3 runs (433 atoms): 154 to 198 s each on 16 vCPUs (AMD EPYC).", "relaxations in r²SCAN and then in HSE06, in our DFT code (145 atoms): 223 s on 16 vCPUs (AMD EPYC).", "elastic bands in r²SCAN and then in HSE06, with their ends' relaxations, in our DFT code, 2 runs (145 atoms): 1,364 to 2,040 s each on 16 vCPUs (AMD EPYC).", "HSE06 single point, in our DFT code (145 atoms): 117 s on 16 vCPUs (AMD EPYC)."]}